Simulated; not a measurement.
{"formula": "Y11Ni4In9", "space_group": "Cmmm", "property": "electric field gradients and quadrupole couplings", "method": {"name": "r²SCAN", "program": "our DFT code", "known_error": "In our tests on 74 crystals, 83 quadrupole couplings of various elements lay typically 10% from the measured ones, and within 25% four times in five, though small ones can be far off."}, "notes": ["The gradients are for atoms at rest. Vzz is the tensor's principal value of largest size. A coupling is the size of eQVzz/h, for the isotope's tabulated quadrupole moment Q (Stone, IAEA, INDC(NDS)-0833, 2021). A site's number counts its element's sites in the structure's order.", "Spin–orbit coupling is left out, which can move the gradients at and beside In. In our tests it moved some heavy elements' by next to nothing, and Bi's in Bi₂Se₃ by over half.", "The gradient at Ni is less sure than the known error says. In our repeats of gradients over 0.3 × 10²¹ V/m² that passed our other checks, our DFT code's and VASP's sizes differed by over a quarter at 17 of 48 sites of Ni and 12 of 44 of Ir, against 4% of all others."], "caution": "Some of these results are doubtful; see the notes after them.", "structure": {"cell": {"a": 14.408, "b": 21.645, "c": 3.638}, "sites": [["Y", "2a", 0, 0, 0], ["Y", "4g", 0.3124, 0, 0], ["Y", "4i", 0, 0.1611, 0], ["Y", "4i", 0, 0.3746, 0], ["Y", "8p", 0.2477, 0.1686, 0], ["Ni", "8q", 0.1522, 0.3987, 0.5], ["In", "2c", 0.5, 0, 0.5], ["In", "8q", 0.1044, 0.2642, 0.5], ["In", "8q", 0.149, 0.0707, 0.5]], "relaxed_in": "r²SCAN", "starting_structure": "a calculated one from the Materials Project"}, "values": {"sites": {"Y1": {"Vzz_1e21_V_per_m2": -3.84, "asymmetry": 0.96}, "Y2": {"Vzz_1e21_V_per_m2": 5.11, "asymmetry": 0.66}, "Y3": {"Vzz_1e21_V_per_m2": 1.33, "asymmetry": 0.64}, "Y4": {"Vzz_1e21_V_per_m2": 5.37, "asymmetry": 0.61}, "Y5": {"Vzz_1e21_V_per_m2": 2.09, "asymmetry": 0.78}, "Ni": {"Vzz_1e21_V_per_m2": 5.64, "asymmetry": 0.63, "isotope": "61Ni", "quadrupole_coupling_size_MHz": 22.1, "highest_NQR_line_MHz": 11.8}, "In1": {"Vzz_1e21_V_per_m2": 7.13, "asymmetry": 0.01, "Vzz_axis": "along c", "isotope": "115In", "quadrupole_coupling_size_MHz": 133, "highest_NQR_line_MHz": 22.2}, "In2": {"Vzz_1e21_V_per_m2": -7.14, "asymmetry": 0.91, "Vzz_axis": "towards a neighbouring Ni", "isotope": "115In", "quadrupole_coupling_size_MHz": 133, "highest_NQR_line_MHz": 20.7}, "In3": {"Vzz_1e21_V_per_m2": -8.05, "asymmetry": 0.61, "Vzz_axis": "towards a neighbouring Ni", "isotope": "115In", "quadrupole_coupling_size_MHz": 150, "highest_NQR_line_MHz": 24.3}}}, "ground_state": {"method": "r²SCAN", "program": "our DFT code", "energy_above_hull_meV_per_atom": 0, "magnetic_order": "none"}, "notes_on_the_results": {"notes": ["By Löwdin's projections, In1's p orbital along the axis of Vzz holds 0.74 electrons, and the two across it 0.93 each on average; In2's p orbital along the axis of Vzz holds 0.90 electrons, and the two across it 0.78 each on average; In3's p orbital along the axis of Vzz holds 0.90 electrons, and the two across it 0.78 each on average. These counts move charge from anions to cations, so they compare only between sites with like neighbours, and to about 0.03 electron. In our tests an imbalance of under 0.2 electron followed the gradient poorly.", "At Y1, Y2, Y3, Y4, Y5 and Ni, a coarser mesh of k-points may change the gradient by up to a quarter, or by 0.04 × 10²¹ V/m² where it is small.", "Where the asymmetry is near 1, Vzz's sign and axis say little."]}, "run_times": {"this_property": ["Our DFT code, r²SCAN single point with electric field gradients, 2 runs (24 atoms): 35 s (168 k-points) and 78 s (330 k-points) on 16 vCPUs.", "Our DFT code, r²SCAN single point (24 atoms, 168 k-points, spin-polarised): 2.6 min on 16 vCPUs (AMD EPYC).", "Together these used 71 vCPU-minutes."]}}